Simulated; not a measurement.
{"reaction": "[ZnCl(OEt)]2 → 2 ZnCl(OEt)", "what": "Splitting the dimer of chloro(ethoxo)zinc, in the gas", "ligands": {"OEt": "ethoxo"}, "about": "Each species is calculated as one uncharged molecule in vacuum, in its lowest form found, whatever its form in a real solid, liquid or vapour. Molecules are chosen to fill series, and some have never been made.", "series": ["Splitting the dimer of Zn(OEt)Z, in the gas", "Splitting the dimer of ZnClZ, in the gas"], "method": {"program": "The DFT code, in Gaussian basis sets, with all electrons and scalar relativity (X2C).", "structures": "Shapes, conformers and spins were searched with the learned potential OrbMol-v2. The lowest few of each spin were then relaxed in PBE0-D3(BJ), which also gave the harmonic vibrations. That used x2c-TZVPPall on C and H, and the energies' basis on other atoms.", "energies": "Single points on those structures, each with a search for lower electronic states, in x2c-TZVPPall (quadruple zeta from K on) with added diffuse functions, and with no counterpoise correction. Open shells are unrestricted, and so is a singlet where that lowers it. Each species has the spin that is lowest in ωB97M-V, which is the main method. ωB97M(2) is a double hybrid.", "CCSD(T)": "On restricted Hartree–Fock orbitals, in x2c-TZVPPall, plus MP2's change on going to x2c-QZVPPall with added diffuse functions. Hf to Hg instead have cc-pwCVTZ-PP and cc-pwCVQZ-PP, with core potentials. The valence is correlated, with any shells just under it, and the rest is frozen. It isn't extrapolated to a complete basis.", "thermal_terms": "An ideal gas at 1 bar, of rigid rotors with PBE0-D3(BJ)'s unscaled harmonic vibrations. The entropy of modes under about 100 cm⁻¹ is damped by Grimme's formula. Only one conformer counts, so entropies and free energies of floppy molecules are rough. All the methods share these terms, and the spin–orbit shift.", "charges_and_bond_orders": "Intrinsic charges and spin populations come from the DFT code's own form of intrinsic atomic orbitals, and bond orders are Wiberg–Mayer indices in similar orbitals.", "spin_orbit_coupling": "Only degenerate radicals' first-order lowering is counted, from their PBE0 orbitals, or for a free atom from the DFT code's built-in PBE atom."}, "check_against_measurements": "This reaction counts as unchecked, as the check had too few cases like it. On 20 measured enthalpies of splitting dimers (halides of Li, Na, K, Al, Ga, In, Sn and Fe, and Al2Me6), ωB97M-V is off by a mean of 5 kJ/mol (3.1%), and passes the marks that were set beforehand.", "check_of_the_search": "Of 139 random reactions that were searched again, with 2.5 times the effort and other random starts, 0 of 263 species and 2 of 32 saddles came out over 4 kJ/mol lower. The largest fall in a barrier was 41 kJ/mol (13%). The reaction enthalpies moved by a mean of 0.1 kJ/mol (0.04%). That leaves out 1 whose repeat hadn't ended.", "products_less_reactants": {"enthalpy_at_298_K_kJ_per_mol": {"ωB97M-V": 188.4, "PBE0-D3(BJ)": 182.4, "r²SCAN-D4": 183.2, "ωB97M(2)": 191.7, "CCSD(T)": 206.3}, "agreement": "The 5 values agree on its sign. They span 24 kJ/mol, or 13% of ωB97M-V's.", "its_parts_kJ_per_mol": {"ωB97M-V electronic energy": 195.7, "spin–orbit shift": 0.0, "PBE0-D3(BJ) zero-point energy": -5.8, "heating to 298 K": -1.5}, "PBE0-D3(BJ)_entropy_at_298_K_J_per_mol_K": 190, "ωB97M-V_Gibbs_energy_at_1_bar_kJ_per_mol": {"298 K": 132, "500 K": 91, "700 K": 50}, "D3(BJ)_dispersion's_part_of_PBE0's_value_kJ_per_mol": 16.6}, "ceilings_on_the_rate": {"method": "A rough ceiling, as no path was searched: the equilibrium constant, times the rate at which the two products would rejoin if every collision of hard spheres 5 Å across did so, and at most kT/h. A barrier to rejoining, a change of spin or the need to line up makes the real rate lower, perhaps by powers of ten. It's the forward rate alone, in the high-pressure limit, so a small molecule at a reactor's pressure can be far slower, and a surface far faster. The rates aren't checked against measurements, and an error of 10 kJ/mol changes one 8-fold at 300 °C. The methods share their entropies, whose error can be tenfold too, and isn't in the spread.", "200 °C": {"log10_of_the_rate_per_s": {"ωB97M-V": -1.3, "PBE0-D3(BJ)": -0.6, "r²SCAN-D4": -0.7, "ωB97M(2)": -1.6, "CCSD(T)": -3.2}, "spread_across_methods_in_powers_of_ten": 2.6, "in_ωB97M-V": {"set_by": "the products' parting", "ΔH_kJ_per_mol": 186, "log10_of_the_prefactor_of_exp(−ΔH/RT)_per_s": 19.2}}, "300 °C": {"log10_of_the_rate_per_s": {"ωB97M-V": 2.4, "PBE0-D3(BJ)": 2.9, "r²SCAN-D4": 2.9, "ωB97M(2)": 2.1, "CCSD(T)": 0.8}, "spread_across_methods_in_powers_of_ten": 2.2, "in_ωB97M-V": {"set_by": "the products' parting", "ΔH_kJ_per_mol": 184, "log10_of_the_prefactor_of_exp(−ΔH/RT)_per_s": 19.2}}, "400 °C": {"log10_of_the_rate_per_s": {"ωB97M-V": 5.0, "PBE0-D3(BJ)": 5.4, "r²SCAN-D4": 5.4, "ωB97M(2)": 4.7, "CCSD(T)": 3.6}, "spread_across_methods_in_powers_of_ten": 1.9, "in_ωB97M-V": {"set_by": "the products' parting", "ΔH_kJ_per_mol": 183, "log10_of_the_prefactor_of_exp(−ΔH/RT)_per_s": 19.1}}}, "species": [{"species": "[ZnCl(OEt)]2", "name": "chloro(ethoxo)zinc dimer", "formula": "C4H10Cl2O2Zn2", "spin": "singlet", "starts_relaxed": {"by the learned potential": 64, "by DFT, until clearly higher": 3}, "in_PBE0-D3(BJ)": {"bonds_to_the_centre": [{"ligand": "Cl", "count": 2, "distances_Å": {"Zn–Cl": 2.1}, "bond_order": 0.49, "relaxed_force_constant_N_per_m": 237, "ligand's_intrinsic_charge_e": -0.69}, {"ligand": "OEt", "count": 2, "binds": "bridging", "distances_Å": {"Zn–O": [1.914, 1.922]}, "sum_of_those_bonds'_orders": 0.48, "ligand's_intrinsic_charge_e": -0.74}], "angles_degrees": {"Cl–Zn–O": [137, 141], "O–Zn–O": [82]}, "distance_between_the_centres_Å": 2.89, "bond_order_between_the_centres": 0.0, "centre's_charge_e": {"intrinsic": 1.43, "Bader": 1.24}, "dipole_moment_D": 0.03, "highest_filled_level_eV": -8.18, "orbital_gap_eV": 6.95, "zero_point_energy_kJ_per_mol": 378.7, "entropy_at_298_K_J_per_mol_K": 536, "strongest_harmonic_infrared_bands_[cm⁻¹,km/mol]": [[438, 95], [595, 210], [1106, 259], [1131, 258], [3025, 106]], "atoms_Å": "Zn 0.000 0.000 0.000; Cl 1.707 -1.210 -0.183; C -3.122 -0.526 2.806; C -1.646 -0.343 2.550; O -1.416 0.238 1.279; H -3.287 -0.966 3.791; H -3.566 -1.185 2.058; H -3.646 0.433 2.776; H -1.131 -1.308 2.590; H -1.203 0.294 3.323; Zn -2.381 1.602 0.345; Cl -4.067 2.839 0.536; C 0.740 2.190 -2.420; C -0.734 1.946 -2.204; O -0.975 1.351 -0.942; H 0.913 2.642 -3.398; H 1.136 2.863 -1.657; H 1.301 1.253 -2.380; H -1.287 2.888 -2.255; H -1.129 1.294 -2.991"}}, {"species": "ZnCl(OEt)", "name": "chloro(ethoxo)zinc", "formula": "C2H5ClOZn", "spin": "singlet", "starts_relaxed": {"by the learned potential": 32, "by DFT, until clearly higher": 2}, "in_PBE0-D3(BJ)": {"bonds_to_the_centre": [{"ligand": "Cl", "count": 1, "distances_Å": {"Zn–Cl": 2.067}, "bond_order": 0.52, "relaxed_force_constant_N_per_m": 267, "ligand's_intrinsic_charge_e": -0.67}, {"ligand": "OEt", "count": 1, "distances_Å": {"Zn–O": 1.756}, "bond_order": 0.47, "relaxed_force_constant_N_per_m": 358, "ligand's_intrinsic_charge_e": -0.7}], "angles_degrees": {"Cl–Zn–O": [175]}, "centre's_charge_e": {"intrinsic": 1.38, "Bader": 1.16}, "dipole_moment_D": 1.94, "highest_filled_level_eV": -7.68, "orbital_gap_eV": 6.54, "zero_point_energy_kJ_per_mol": 186.4, "entropy_at_298_K_J_per_mol_K": 363, "strongest_harmonic_infrared_bands_[cm⁻¹,km/mol]": [[646, 58], [1161, 183], [3000, 82], [3038, 29], [3092, 43]], "atoms_Å": "Zn 0.000 0.000 0.000; Cl -0.786 0.848 1.714; C 2.882 -0.549 -0.859; C 1.851 -0.722 -1.954; O 0.530 -0.781 -1.481; H 3.897 -0.537 -1.264; H 2.816 -1.363 -0.133; H 2.734 0.402 -0.332; H 2.046 -1.657 -2.493; H 1.950 0.093 -2.683"}}], "notes_on_the_results": {"remarks": ["The dimer is bridged by 2 OEt."]}, "run_times": ["search over shapes, conformers and spins, with the learned potential OrbMol-v2, 2 runs (10 to 20 atoms): 42 to 201 s each on 4 vCPUs (AMD EPYC).", "PBE0-D3(BJ) relaxations and vibrations, in the DFT code (20 atoms): 589 s on 8 vCPUs (AMD EPYC).", "single points in four functionals, with PBE0's charges and bond orders, in the DFT code (20 atoms): 198 s on 8 vCPUs (AMD EPYC).", "PBE0-D3(BJ) relaxations and vibrations, in the DFT code (10 atoms): 176 s on 4 vCPUs (AMD EPYC).", "single points in four functionals, with PBE0's charges and bond orders, in the DFT code (10 atoms): 81 s on 4 vCPUs (AMD EPYC).", "CCSD(T) in a triple-zeta basis, and MP2 in a quadruple-zeta one, in the DFT code (20 atoms): 39 s on one H200.", "CCSD(T) in a triple-zeta basis, and MP2 in a quadruple-zeta one, in the DFT code (10 atoms): 66 s on 16 vCPUs (AMD EPYC)."]}